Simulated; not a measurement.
{"material": "amorphous SiO₂/largely crystalline HfO₂ with an oxide layer of 75% Nd and 25% Sr", "family": "dipole layers between amorphous silica and largely crystalline hafnia", "design": {"dopant": "Nd", "codopant": "Sr", "share": 25}, "added_cations_1e14_per_cm2": {"Nd": 5.44, "Sr": 1.81}, "method": "Learned potentials made this structure. NEP89 quenched the two films, and PET-MAD relaxed them, and then, with every mass set to 25 u, melted the middle of the stack at 5000 K, held it at 3200 K for 4.5 ps, cooled it to 1400 K in 9 ps and then to 100 K, and relaxed it. r²SCAN in our DFT code at 500 eV (PAW, Γ point, dipole correction) then relaxed it for up to 12 steps, towards 0.12 eV/Å. Atoms tagged 0 stayed where the potentials put them, and those tagged 2 moved as one body. The undoped stacks' and crystalline oxides' values were calculated beforehand in our DFT code, with the same PAW files. A threshold shift is the vacuum step of a blank, which is the same stack with a layer of HfO₂, less this stack's. The learned potential is poor for open 4f shells, so it melted La in place of Nd, and only the DFT relaxation tells the two apart. There Nd is trivalent, with its 4f electrons held in the core, so their levels are left out of the gap.", "check_against_measurements": "This method missed its check: for six elements, differences between mean shifts were 0.32 V off, where 0.25 was allowed and predicting no change gives 0.44. That supports a large change's direction, and not its size. The other quantities are unchecked. No measured shift was compared for Nd. Measured with Sr alone, in other stacks: the most negative of five caps of unknown dose (Kirsch et al., Applied Physics Letters, 2008), whose shifts were 0.25 to 0.6 V in size (Sivasubramani et al., VLSI Symposium 2007).", "limits": "There is no silicon channel, gate metal or fixed charge, and the layer was put at the interface by hand. The potentials have no explicit long-range electrostatics. PET-MAD's energies favour large dipoles more than r²SCAN's do, so it probably exaggerates differences between layers. The slab's free faces can set its gap. The melt's height is fixed by an assumed volume for each oxide, which the added thickness mostly repeats.", "note": "This is one small glass. Its step scatters from glass to glass by 0.6 to 1.2 V, depending on the layer, so only the mean of many is a prediction. A state's shares are as our DFT code divides it among the atoms, and another division would give other shares.", "caution": "Some of these results are doubtful; see the notes after them.", "zero_of_the_shifts": "The blank only adds HfO₂ to HfO₂, which should shift nothing, yet its vacuum step lies 0.26 ± 0.05 V from that of the stack with no layer, for an unknown cause. So the zero of these shifts is unsure by about that much, and those from the blank were mostly more negative than the measured ones.", "threshold_shift_of_all_cells_V": {"mean": -0.916, "standard_error": 0.079, "cells": 127, "mean_from_the_stack_with_no_layer": -0.652}, "r2SCAN": {"vacuum_step_hafnia_less_silica_eV": -0.943, "slab_gap_eV": 4.212, "highest_filled_state_shares": {"O": 0.94, "Si": 0.02, "Hf": 0.0, "Nd": 0.03, "Sr": 0.0}, "lowest_empty_state_shares": {"O": 0.4, "Si": 0.0, "Hf": 0.57, "Nd": 0.02, "Sr": 0.0}, "threshold_shift_V": -0.649, "largest_force_left_eV_per_angstrom": 0.109, "dopants": {"Nd": {"effective_coordination_number": 5.46, "oxygen_bond_angstrom": 2.4, "share_of_its_oxygens_on_Si": 0.5, "share_of_its_oxygens_on_Hf": 0.5}, "Sr": {"effective_coordination_number": 5.45, "oxygen_bond_angstrom": 2.59, "share_of_its_oxygens_on_Si": 0.73, "share_of_its_oxygens_on_Hf": 0.36}}, "Si_O_Si_bridges": 40, "oxygens_on_one_Si": 16, "O_O_bonds": 0}, "structure_from_the_learned_potentials": {"cell_angstrom": [10.5, 10.5, 29.0], "elements": "O O O Si O Si O Si O O O Si Si O Si O Si O O Si O O O Si Si O O O Si Si O Si O Si O Si O Si O Si O O Si O Si O O O O Si O O O O O O O O O O Si O Si O Si O O O O O Si O O O O O Hf O Hf Hf Hf Hf O O O O Hf O O Hf O O Hf O O Hf O O Hf O O O Hf O O O O Hf O Hf Hf O O O Hf O Hf O Hf O Hf O O Hf O O O O O O O O O O Hf Hf O Hf O Hf O O Hf O O Nd O Nd O Sr O Nd O Nd Nd O O O O O Nd Sr O", "tags": "0001011001011100000101101101110001101010100110110100101011000011010100011111211122112121222222122211211121212212221112121112222121121121221221121111111111111111111", "positions_angstrom": [[5.747, 2.725, 7.428], [1.735, 3.892, 5.459], [0.318, 4.396, 7.606], [6.494, 2.813, 8.864], [6.294, 5.914, 7.288], [6.584, 3.375, 11.618], [1.499, 4.162, 10.009], [0.259, 4.372, 5.978], [9.318, 0.576, 5.198], [8.034, 8.221, 15.158], [5.131, 6.697, 5.192], [9.75, 9.985, 10.726], [0.452, 5.016, 9.116], [3.77, 5.226, 10.958], [8.843, 1.992, 5.858], [10.344, 5.91, 5.575], [7.461, 5.685, 8.39], [9.013, 8.357, 5.838], [1.593, 8.544, 7.562], [7.014, 0.664, 10.83], [6.5, 4.325, 5.237], [5.269, 8.62, 9.878], [5.448, 3.507, 12.743], [5.953, 2.95, 5.839], [1.298, 8.102, 9.075], [8.122, 9.949, 10.802], [3.918, 0.04, 8.424], [9.62, 4.952, 10.069], [4.745, 9.258, 17.15], [4.14, 8.919, 8.823], [9.634, 3.344, 5.368], [9.035, 6.769, 6.04], [1.346, 0.962, 8.23], [2.349, 4.628, 11.376], [0.53, 2.46, 17.976], [6.416, 5.857, 5.659], [0.089, 8.805, 9.928], [2.049, 9.017, 6.079], [6.952, 1.298, 9.284], [10.226, 0.905, 8.261], [7.441, 6.368, 9.879], [4.352, 7.884, 7.531], [3.193, 3.701, 6.187], [0.976, 6.538, 9.057], [8.519, 5.769, 10.996], [0.735, 9.336, 5.222], [2.77, 8.409, 9.716], [7.588, 2.05, 11.65], [9.304, 1.963, 7.427], [6.464, 7.95, 14.959], [8.743, 6.346, 7.612], [9.842, 10.011, 7.534], [9.168, 6.707, 12.091], [4.4, 3.028, 5.274], [5.708, 0.271, 11.65], [3.531, 5.275, 6.668], [5.745, 3.317, 10.226], [7.641, 4.62, 11.838], [7.236, 1.981, 5.523], [2.794, 10.474, 6.186], [9.833, 9.723, 5.934], [7.792, 6.409, 5.084], [5.332, 3.221, 14.331], [3.604, 5.386, 18.675], [3.943, 6.858, 6.295], [9.927, 0.904, 9.846], [7.516, 4.09, 8.707], [10.422, 10.184, 12.149], [2.828, 7.73, 5.481], [3.059, 2.506, 7.31], [2.815, 0.906, 7.539], [5.853, 8.042, 13.466], [0.285, 5.76, 15.035], [10.016, 2.954, 14.2], [2.137, 2.944, 20.243], [3.328, 9.872, 16.629], [0.539, 5.614, 23.485], [2.39, 8.069, 20.145], [10.001, 2.022, 15.959], [0.449, 1.636, 19.839], [2.29, 8.278, 22.381], [7.538, 5.614, 23.485], [1.653, 5.791, 12.327], [0.205, 8.382, 15.264], [7.539, 6.867, 21.902], [5.878, 8.328, 20.233], [9.288, 8.278, 22.384], [3.599, 2.173, 17.832], [7.536, 4.143, 22.098], [5.785, 3.027, 22.388], [0.537, 9.393, 22.098], [9.286, 4.466, 23.913], [7.539, 0.362, 23.491], [7.536, 1.616, 21.91], [8.416, 5.442, 18.932], [0.538, 0.361, 23.492], [5.792, 9.715, 23.913], [2.288, 4.464, 23.915], [4.608, 5.642, 16.652], [0.188, 8.269, 17.825], [7.541, 9.395, 22.094], [5.509, 3.123, 20.256], [6.9, 4.02, 19.132], [2.949, 8.633, 12.792], [5.783, 1.659, 23.864], [5.598, 9.167, 15.724], [2.286, 6.907, 23.853], [0.564, 8.942, 19.604], [5.788, 6.909, 23.855], [4.037, 5.614, 23.484], [3.769, 3.439, 19.27], [4.034, 4.141, 22.095], [9.286, 9.713, 23.916], [9.289, 1.657, 23.864], [9.256, 9.256, 16.479], [9.684, 0.083, 19.77], [10.008, 4.238, 18.392], [2.285, 1.654, 23.866], [7.618, 7.24, 19.561], [5.785, 4.468, 23.91], [2.134, 0.896, 17.15], [5.656, 4.06, 17.608], [1.616, 2.138, 15.643], [2.286, 3.024, 22.39], [0.538, 6.866, 21.9], [4.038, 6.867, 21.9], [2.29, 9.712, 23.911], [6.796, 3.325, 14.978], [9.29, 6.907, 23.857], [1.671, 0.146, 19.08], [0.277, 0.183, 16.625], [0.538, 1.614, 21.908], [5.982, 5.882, 19.64], [4.783, 1.721, 14.644], [9.286, 3.026, 22.389], [4.227, 7.065, 19.736], [4.035, 1.615, 21.908], [5.791, 8.278, 22.381], [9.528, 3.129, 20.139], [4.04, 0.361, 23.491], [4.042, 9.394, 22.097], [7.937, 8.588, 18.082], [1.05, 6.897, 16.432], [0.538, 4.141, 22.098], [6.11, 6.521, 15.69], [1.89, 4.154, 14.45], [4.547, 7.74, 17.774], [4.452, 7.272, 11.546], [2.876, 6.309, 15.942], [10.404, 2.307, 11.927], [5.551, 10.305, 18.07], [6.316, 1.662, 16.63], [8.41, 0.631, 16.057], [0.647, 7.863, 12.998], [7.3, 0.12, 19.76], [9.06, 3.674, 16.76], [9.3, 8.07, 20.32], [0.764, 5.589, 17.907], [2.188, 3.287, 12.309], [7.391, 2.124, 18.622], [4.484, 10.145, 13.451], [8.496, 5.006, 14.573], [4.328, 4.305, 15.065]]}, "structure_after_r2SCAN": {"cell_angstrom": [10.5, 10.5, 29.0], "elements": "O O O Si O Si O Si O O O Si Si O Si O Si O O Si O O O Si Si O O O Si Si O Si O Si O Si O Si O Si O O Si O Si O O O O Si O O O O O O O O O O Si O Si O Si O O O O O Si O O O O O Hf O Hf Hf Hf Hf O O O O Hf O O Hf O O Hf O O Hf O O Hf O O O Hf O O O O Hf O Hf Hf O O O Hf O Hf O Hf O Hf O O Hf O O O O O O O O O O Hf Hf O Hf O Hf O O Hf O O Nd O Nd O Sr O Nd O Nd Nd O O O O O Nd Sr O", "tags": "0001011001011100000101101101110001101010100110110100101011000011010100011111211122112121222222122211211121212212221112121112222121121121221221121111111111111111111", "positions_angstrom": [[5.747, 2.725, 7.428], [1.735, 3.892, 5.459], [0.318, 4.396, 7.606], [6.51, 2.8, 8.853], [6.294, 5.914, 7.288], [6.613, 3.409, 11.569], [1.673, 4.309, 9.906], [0.259, 4.372, 5.978], [9.318, 0.576, 5.198], [8.359, 8.5, 14.892], [5.131, 6.697, 5.192], [9.775, 10.071, 10.756], [0.492, 5.048, 9.091], [4.035, 5.388, 10.735], [8.843, 1.992, 5.858], [10.344, 5.91, 5.575], [7.461, 5.685, 8.39], [9.013, 8.357, 5.838], [1.593, 8.544, 7.562], [7.033, 0.702, 10.836], [6.5, 4.325, 5.237], [5.294, 8.649, 9.854], [5.447, 3.577, 12.653], [5.953, 2.95, 5.839], [1.292, 8.14, 9.081], [8.156, 9.996, 10.845], [3.918, 0.04, 8.424], [9.699, 4.855, 10.085], [5.114, 9.627, 16.918], [4.148, 8.922, 8.816], [9.634, 3.344, 5.368], [9.035, 6.769, 6.04], [1.346, 0.962, 8.23], [2.618, 4.827, 11.196], [0.912, 2.811, 17.688], [6.416, 5.857, 5.659], [0.125, 8.88, 9.962], [2.049, 9.017, 6.079], [6.991, 1.292, 9.268], [10.226, 0.905, 8.261], [7.539, 6.384, 9.863], [4.352, 7.884, 7.531], [3.193, 3.701, 6.187], [0.866, 6.606, 9.028], [8.6, 5.749, 10.964], [0.735, 9.336, 5.222], [2.778, 8.403, 9.712], [7.608, 2.088, 11.632], [9.304, 1.963, 7.427], [6.782, 8.218, 14.745], [8.743, 6.346, 7.612], [9.842, 10.011, 7.534], [9.312, 6.662, 12.049], [4.4, 3.028, 5.274], [5.707, 0.338, 11.63], [3.531, 5.275, 6.668], [5.747, 3.291, 10.196], [7.677, 4.645, 11.788], [7.236, 1.981, 5.523], [2.794, 10.474, 6.186], [9.833, 9.723, 5.934], [7.792, 6.409, 5.084], [5.48, 3.393, 14.251], [3.993, 5.735, 18.404], [3.943, 6.858, 6.295], [9.939, 0.963, 9.843], [7.516, 4.09, 8.707], [10.503, 10.283, 12.145], [2.828, 7.73, 5.481], [3.059, 2.506, 7.31], [2.815, 0.906, 7.539], [6.018, 8.255, 13.316], [0.594, 6.175, 14.716], [10.325, 3.3, 13.986], [2.558, 3.31, 19.962], [3.711, 10.22, 16.313], [0.969, 5.986, 23.195], [2.805, 8.446, 19.866], [10.34, 2.343, 15.734], [0.877, 1.996, 19.557], [2.72, 8.65, 22.09], [7.968, 5.986, 23.195], [2.01, 6.07, 12.122], [0.536, 8.75, 15.014], [7.97, 7.239, 21.611], [6.309, 8.697, 19.952], [9.718, 8.65, 22.093], [3.962, 2.516, 17.58], [7.967, 4.515, 21.807], [6.215, 3.399, 22.097], [0.968, 9.765, 21.807], [9.717, 4.838, 23.622], [7.97, 0.734, 23.201], [7.966, 1.988, 21.619], [8.834, 5.802, 18.662], [0.968, 0.733, 23.201], [6.223, 10.087, 23.622], [2.718, 4.836, 23.625], [4.912, 5.928, 16.417], [0.581, 8.595, 17.56], [7.971, 9.767, 21.804], [5.937, 3.509, 19.993], [7.33, 4.348, 18.85], [3.045, 8.839, 12.785], [6.213, 2.031, 23.573], [5.981, 9.478, 15.511], [2.716, 7.279, 23.563], [0.981, 9.309, 19.316], [6.218, 7.281, 23.565], [4.467, 5.986, 23.193], [4.204, 3.782, 18.999], [4.465, 4.513, 21.805], [9.716, 10.085, 23.625], [9.72, 2.029, 23.573], [9.608, 9.6, 16.212], [10.097, 0.456, 19.502], [10.404, 4.584, 18.12], [2.716, 2.026, 23.576], [8.036, 7.577, 19.298], [6.216, 4.84, 23.619], [2.527, 1.268, 16.846], [6.028, 4.342, 17.375], [1.945, 2.477, 15.353], [2.716, 3.396, 22.1], [0.968, 7.238, 21.61], [4.468, 7.239, 21.61], [2.721, 10.084, 23.62], [6.984, 3.611, 14.772], [9.721, 7.279, 23.567], [2.077, 0.51, 18.779], [0.634, 0.522, 16.391], [0.968, 1.986, 21.618], [6.394, 6.24, 19.333], [5.022, 1.89, 14.674], [9.716, 3.398, 22.099], [4.642, 7.424, 19.463], [4.465, 1.987, 21.618], [6.221, 8.65, 22.091], [9.957, 3.503, 19.865], [4.47, 0.733, 23.2], [4.473, 9.766, 21.806], [8.334, 8.983, 17.839], [1.42, 7.265, 16.14], [0.968, 4.513, 21.808], [6.452, 6.796, 15.505], [2.133, 4.504, 14.228], [4.89, 8.125, 17.537], [4.462, 7.445, 11.571], [3.242, 6.688, 15.643], [10.687, 2.486, 11.781], [5.913, 10.684, 17.824], [6.738, 1.985, 16.442], [8.747, 0.966, 15.799], [0.808, 8.028, 12.849], [7.752, 0.404, 19.486], [9.371, 3.992, 16.543], [9.71, 8.449, 20.036], [1.174, 5.882, 17.545], [2.416, 3.537, 12.187], [7.778, 2.42, 18.426], [4.627, 10.292, 13.515], [8.744, 5.283, 14.345], [4.493, 4.519, 14.945]]}, "notes_on_the_results": {"known_limit": "Where our DFT code holds a lanthanide's 4f shell in the core, it uses pslibrary's PAW files with an added f projector. That projector was set by agreement with VASP, so a repeat in VASP isn't wholly independent. "}, "run_times": ["melt and quench of 2 cells with the learned potential PET-MAD, 64 runs (163 atoms): 2,033 to 6,012 s each on 4 vCPUs (AMD EPYC, Intel Xeon).", "r²SCAN relaxation in our DFT code, 127 runs (163 atoms): 137 to 803 s each on 16 vCPUs (AMD EPYC, Intel Xeon).", "HSE06 single point in our DFT code, 4 runs (163 atoms): 498 to 912 s each on 16 vCPUs (AMD EPYC, Intel Xeon)."]}